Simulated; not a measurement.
{"formula": "Y3Pd12Sn", "space_group": "P4/mmm", "property": "orbital make-up of the electronic states", "method": {"name": "r²SCAN, with Löwdin's projections of the states", "program": "our DFT code", "known_error": "In our tests on 61 crystals, our DFT code and VASP agreed within 0.05 eV on a centre and 1 point on a share nine times in ten, but another choice of orbitals often changes a share by 10 to 60% of itself, and typically moves a centre by 0.1 eV, or by 0.3 for an early metal's d and 0.7 for a metal's p."}, "notes": ["Our DFT code projects the states on free atoms' orbitals, made orthogonal by Löwdin's method, and our own script averages over energy, so counts and shares are approximate.", "A shell's centre is the mean energy of the middle 80% of its filled states, over all its element's atoms, and its marks are the means around their 10% and 90% points. Its count includes its share of the bonds, so a formally empty shell has one too.", "Energies are from the Fermi level, and states are counted down to −12 eV, or −17 for Y 4d, Sn 5s and Sn 5p. A shell may have gaps between its marks, so its centre is a mean and needn't be a level. Weight in a distant band can pull a mark far out, and the centre too.", "Densities of states are of both spins, and are converged to about 5%, except beside narrow peaks and in dips. Those at the Fermi level are averaged over about 0.1 eV, so beside a steep edge they take in its tail.", "The rest of the states lies in shells that aren't named, such as most elements' outer s, or in no orbital, as between the atoms. Most metals' empty p shells aren't projected on, so their neighbours' counts and shares take in part of that weight.", "The d shell of Y is wide enough to take in part of the neighbours' states, so its weight in the filled states and at the Fermi level can be too high.", "These states are calculated without spin–orbit coupling, which would split Sn 5p."], "structure": {"cell": {"a": 4.082, "c": 16.217}, "sites": [["Y", "1a", 0, 0, 0], ["Y", "2g", 0, 0, 0.2526], ["Pd", "1c", 0.5, 0.5, 0], ["Pd", "1d", 0.5, 0.5, 0.5], ["Pd", "2h", 0.5, 0.5, 0.2548], ["Pd", "4i", 0, 0.5, 0.1268], ["Pd", "4i", 0, 0.5, 0.3815], ["Sn", "1b", 0, 0, 0.5]], "relaxed_in": "r²SCAN", "starting_structure": "a calculated one from the Alexandria database"}, "values": {"filled_shells": {"Y 4d": {"electrons_per_atom": 2.0, "centre_eV": -2.74, "lower_mark_eV": -4.4, "upper_mark_eV": -0.6}, "Pd 4d": {"electrons_per_atom": 9.4, "centre_eV": -2.59, "lower_mark_eV": -4.2, "upper_mark_eV": -1.0}, "Sn 5s": {"electrons_per_atom": 1.4, "centre_eV": -7.49, "lower_mark_eV": -9.4, "upper_mark_eV": -0.9}, "Sn 5p": {"electrons_per_atom": 2.3, "centre_eV": -4.32, "lower_mark_eV": -5.6, "upper_mark_eV": -1.4}}, "states_at_the_fermi_level_per_eV_per_atom": 0.29, "mean_states_per_eV_per_atom_in_ranges_from_the_fermi_level": {"−1.5 to 0 eV": 1.06, "−0.3 to 0 eV": 0.58, "0 to 0.3 eV": 0.23, "0 to 1.5 eV": 0.22}, "shares_at_the_fermi_level_percent": {"Pd 4d": 39, "Y 4d": 21, "Sn 5p": 5, "Sn 5s": 1, "the rest": 34}, "states_at_the_fermi_level_per_eV_per_atom_of_its_element": {"Y 4d": 0.32, "Pd 4d": 0.15, "Sn 5s": 0.053, "Sn 5p": 0.22}}, "ground_state": {"method": "r²SCAN", "program": "our DFT code", "energy_above_hull_meV_per_atom": 4, "magnetic_order": "none"}, "notes_on_the_results": {"notes": ["Within 1.5 eV of the Fermi level the density of states, per eV and atom and averaged over about 0.1 eV, is highest (1.86) at the lower end of that range. Within 1.5 eV of the Fermi level it is lowest (0.11) at +0.95 eV."]}, "run_times": {"this_property": ["Our DFT code, r²SCAN single point with density of states (16 atoms, 243 k-points, 1,024-point k-mesh for the density of states): 34 s on 16 vCPUs (AMD EPYC)."]}}